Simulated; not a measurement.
{"formula": "Si2SeS3", "space_group": "Cm", "property": "phonon spectrum", "method": {"name": "harmonic phonons by finite displacements in r²SCAN+rVV10", "program": "The DFT code for the forces and phonopy 4.13 for the interpolation, with our own scripts for the force constants and sums", "known_error": "In our tests of r²SCAN on insulators without moments, the highest optical frequency at Γ, without any longitudinal shift, was typically 1.3% from the measured one (91 crystals) and the entropy at 298 K 1.2% (62), with nine in ten within about 6 and 4%, but one soft polar mode was 30% too low."}, "notes": ["The force constants are from frozen waves at 6 distinct wavevectors, on a superlattice that is at least 11 Å across.", "The LO–TO splitting is from Born charges and ε∞ found by perturbation theory with r²SCAN.", "The optical frequencies at Γ are without the shift of the longitudinal modes.", "The sums over the modes are given whether or not the crystal survives to each temperature, and leave out anharmonicity and thermal expansion.", "An instability between the calculated wavevectors could be missed, as could a weak one to a uniform strain.", "The Debye temperature is that of a Debye spectrum with the same mean frequency, and can lie far from the usual one, which rests on the sound waves.", "The dispersion's lines are in the reciprocal axes of the conventional cell, and run from Γ up to the wave that doubles the primitive cell. A point with * is interpolated, which is least sure for the lowest branches, and can make a real mode imaginary. At ζ = 0 the longitudinal modes have their shift for that direction.", "Wavevectors q are in the reciprocal axes of the conventional cell.", "The remaining notes are on the crystal's structure and ground state.", "The gap in r²SCAN+rVV10 is typically 20 to 30% too narrow, by our tests."], "caution": "Some of these results are doubtful; see the notes after them.", "structure": {"cell": {"a": 11.173, "b": 5.597, "c": 5.618, "beta": 119.97}, "sites": [["Si", "4b", 0, 0.2472, 0], ["Se", "2a", 0.3722, 0, 0.6461], ["S", "2a", 0.1181, 0, 0.9115], ["S", "2a", 0.6164, 0, 0.3186], ["S", "2a", 0.8865, 0, 0.1012]], "relaxed_in": "r²SCAN+rVV10", "starting_structure": "a calculated one from the Open Quantum Materials Database"}, "values": {"has_imaginary_modes": null, "highest_frequency_cm-1": 617, "optical_frequencies_at_gamma_cm-1": [69, 125, 148, 168, 174, 176, 293, 308, 389, 403, 430, 457, 531, 576, 604], "highest_longitudinal_frequency_at_gamma_cm-1": 606, "frequencies_at_zone_boundary_cm-1": {"q = (1, 0, 1/2)": [14, 24, 46, 67, 113, 150, 161, 172, 179, 294, 308, 392, 403, 429, 458, 536, 593, 607], "q = (0, 0, 1/2)": [26, 32, 43, 65, 115, 145, 167, 173, 175, 296, 308, 390, 402, 430, 457, 547, 583, 609], "q = (1, 0, 0)": [33, 52, 57, 70, 124, 144, 162, 167, 168, 297, 309, 394, 403, 429, 458, 546, 589, 617], "q = (1/2, 1/2, 0)": [42, 47, 93, 95, 114, 122, 168, 202, 203, 221, 334, 368, 423, 435, 523, 571, 580, 589], "q = (1/2, 1/2, 1/2)": [57, 61, 87, 92, 112, 115, 170, 201, 202, 221, 334, 366, 423, 435, 526, 566, 578, 590]}, "dispersion_cm-1": {"(ζ, 0, 0)": {"ζ = 0": [0, 0, 0, 69, 125, 148, 168, 174, 177, 293, 308, 389, 403, 430, 457, 540, 585, 605], "ζ = 1/4*": [12, 17, 21, 69, 125, 147, 167, 173, 175, 293, 308, 390, 403, 430, 458, 541, 585, 607], "ζ = 1/2*": [23, 35, 39, 70, 125, 146, 166, 171, 172, 295, 308, 392, 403, 430, 458, 543, 586, 611], "ζ = 3/4*": [30, 48, 52, 70, 124, 144, 163, 168, 169, 297, 309, 393, 403, 429, 458, 545, 588, 616], "ζ = 1": [33, 52, 57, 70, 124, 144, 162, 167, 168, 297, 309, 394, 403, 429, 458, 546, 589, 617]}, "(0, ζ, 0)": {"ζ = 0": [0, 0, 0, 69, 125, 148, 168, 174, 176, 293, 310, 389, 406, 431, 531, 566, 576, 604], "ζ = 1/4*": [17, 28, 82, 98, 121, 130, 138, 187, 195, 262, 326, 376, 417, 433, 528, 574, 577, 596], "ζ = 1/2*": [33, 49, 95, 98, 112, 121, 168, 202, 203, 221, 334, 368, 423, 435, 524, 569, 580, 592], "ζ = 3/4*": [55, 59, 83, 97, 120, 121, 130, 187, 194, 270, 324, 377, 416, 432, 497, 545, 585, 609], "ζ = 1": [33, 52, 57, 70, 124, 144, 162, 167, 168, 297, 309, 394, 403, 429, 458, 546, 589, 617]}, "(0, 0, ζ)": {"ζ = 0": [0, 0, 0, 69, 125, 148, 168, 174, 177, 293, 308, 389, 403, 430, 457, 545, 578, 606], "ζ = 1/8*": [8, 9, 25, 67, 124, 148, 168, 174, 176, 293, 308, 389, 403, 430, 457, 546, 578, 606], "ζ = 1/4*": [17, 18, 44, 61, 120, 147, 168, 175, 175, 294, 308, 390, 403, 430, 458, 546, 580, 608], "ζ = 3/8*": [24, 27, 48, 62, 117, 146, 167, 173, 175, 295, 308, 390, 403, 430, 458, 547, 582, 609], "ζ = 1/2": [26, 32, 43, 65, 115, 145, 167, 173, 175, 296, 308, 390, 402, 430, 457, 547, 583, 609]}}, "density_of_states": {"bin_width_cm-1": 40, "percent_of_modes": [4, 12, 11, 10, 11, 4, 2, 4, 4, 6, 11, 2, 2, 6, 9, 3]}, "mean_frequency_cm-1": 281, "mean_frequency_by_element_cm-1": {"Si": 387, "Se": 143, "S": 257}, "debye_temperature_of_the_mean_frequency_K": 540, "widest_gap_cm-1": 31, "branch_groups": [{"branches": 9, "range_cm-1": [0, 204], "kinetic_energy_percent": {"S": 55, "Se": 27, "Si": 18}}, {"branches": 1, "range_cm-1": [221, 297], "kinetic_energy_percent": {"S": 59, "Si": 25, "Se": 16}}, {"branches": 1, "range_cm-1": [308, 335], "kinetic_energy_percent": {"S": 51, "Se": 28, "Si": 21}}, {"branches": 1, "range_cm-1": [366, 394], "kinetic_energy_percent": {"S": 56, "Si": 35}}, {"branches": 1, "range_cm-1": [402, 423], "kinetic_energy_percent": {"S": 61, "Si": 37}}, {"branches": 1, "range_cm-1": [429, 435], "kinetic_energy_percent": {"Si": 56, "S": 44}}, {"branches": 4, "range_cm-1": [457, 617], "kinetic_energy_percent": {"Si": 66, "S": 32}}], "zero_point_energy_meV_per_atom": 52.4, "vibrational_free_energy_meV_per_atom": {"50 K": 52, "100 K": 48, "200 K": 32, "298 K": 8, "600 K": -105, "1000 K": -312}, "vibrational_entropy_J_per_K_mol_atoms": {"50 K": 4.2, "100 K": 10.1, "200 K": 19.9, "298 K": 27.6, "600 K": 43.2, "1000 K": 55.5}, "isochoric_heat_capacity_J_per_K_mol_atoms": {"50 K": 6.1, "100 K": 11.1, "200 K": 17.4, "298 K": 20.6, "600 K": 23.7, "1000 K": 24.5}, "isochoric_specific_heat_at_298_K_J_per_g_K": 0.535, "mean_on_site_force_constant_N_per_m": {"Si": 306, "Se": 159, "S": 181}, "rms_displacement_along_one_axis_at_298_K_Å": null, "rms_displacement_along_one_axis_at_0_K_Å": null, "rms_displacement_by_axis_at_298_K_Å": null}, "ground_state": {"method": "r²SCAN+rVV10", "program": "dft", "energy_above_hull_meV_per_atom": 13, "magnetic_order": "none"}, "notes_on_the_results": {"notes": ["The zone's boundary is listed only where a wave doubles the cell. The softest mode there has 41% of its kinetic energy on S, 34% on Se and 24% on Si, and moves the atoms mostly along b.", "A mode at Γ or on the zone's boundary is too soft, beside the calculation's noise, to be sure of its frequency or that it's real, so the displacements are unsettled and may be far off, and the sums at 50 to 200 K are less sure than the rest."]}, "run_times": {"this_property": ["r²SCAN+rVV10 single point, 23 runs (6 atoms, 128 k-points): 11 to 17 s each on 4 vCPUs (AMD EPYC), summing to 5.3 min.", "r²SCAN+rVV10 single point, 69 runs (12 atoms, 64 k-points): 7 to 16 s each on 16 vCPUs (AMD EPYC), summing to 12 min.", "r²SCAN DFPT permittivity and Born charges with their ground state (6 atoms, 4×4×4 k-mesh, further k-points of its own for the field's response): 12 s on 16 vCPUs (AMD EPYC).", "phonopy, phonon spectrum and thermal properties from given force constants (6 atoms): 3 s on 4 vCPUs (AMD EPYC).", "phonopy, phonon density of states from given force constants (6 atoms): 2 s on 4 vCPUs (AMD EPYC).", "phonopy, phonon dispersion from given force constants (6 atoms): 2 s on 4 vCPUs (AMD EPYC).", "Together these used 3.5 vCPU-hours."]}}